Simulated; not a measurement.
{"formula": "Rb2MoBr5Cl", "space_group": "Fmm2", "property": "effective masses", "method": {"name": "r²SCAN+U+rVV10 without spin–orbit coupling or phonons, as the bare bands' conductivity masses, averaged over each edge's carriers at 300 K", "program": "The DFT code and BoltzTraP2 26.3.1", "known_error": "We have no test on magnets, whose masses depend strongly on the functional and the U."}, "notes": ["A carrier's mass is the harmonic mean over directions.", "The distance to the next band is the least at one k-point, among the states within 0.1 eV of the edge.", "The moments are held in their order, which a real crystal may have lost at 300 K. Another order, even of nearly the same energy, can halve or double a heavy mass.", "Values are capped at 50 mₑ. A heavier mass is only rough, and the interpolation's noise can make it far too light.", "These masses can depend strongly on the U, and with the same U two codes differed by a quarter in one of our tests. Real carriers in such a crystal may hop as small polarons, which are left out.", "The remaining notes are on the crystal's structure and ground state.", "r²SCAN+U+rVV10 can choose the wrong magnetic order, or give one to a crystal that really has none.", "With a U, an order of the d orbitals can distort a crystal far more than it really does."], "caution": "The crystal's structure or ground state is in some doubt; see the notes after the results.", "values": {"electron_mass_mₑ": 1.4, "electron_masses_by_direction_mₑ": {"along a": 0.9, "along c": 0.94, "along b": "over 50"}, "electron_density_of_states_mass_mₑ": 2.2, "effective_density_of_conduction_states_at_300_K_per_cm3": 8.2e+19, "distance_to_the_next_conduction_band_of_its_spin_eV": 1.27, "hole_mass_mₑ": 2.0, "hole_masses_by_direction_mₑ": {"along b": 1.4, "along a": 1.8, "along c": 5.7}, "hole_density_of_states_mass_mₑ": 4.0, "effective_density_of_valence_states_at_300_K_per_cm3": 2e+20, "distance_to_the_next_valence_band_of_its_spin_eV": 0.0}, "structure": {"cell": {"a": 10.245, "b": 10.818, "c": 10.106}, "sites": [["Rb", "8b", 0.25, 0.25, 0], ["Mo", "4a", 0, 0, 0.2481], ["Br", "4a", 0, 0, 0.4989], ["Br", "8c", 0, 0.2396, 0.2492], ["Br", "8d", 0.2479, 0, 0.2517], ["Cl", "4a", 0, 0, 0.0131]], "relaxed_in": "r²SCAN+U+rVV10 (U = 2.7 eV on Mo)", "starting_structure": "a calculated one from the Alexandria database"}, "ground_state": {"method": "r²SCAN+U+rVV10", "program": "dft", "energy_above_hull_meV_per_atom": 3, "magnetic_order": "antiferromagnetic"}, "notes_on_the_results": {"notes": ["Electrons: 0.90 mₑ along a, 0.94 along c and 8900 along b, with a harmonic mean of 1.38. Their density-of-states mass, with all bands and valleys, is 2.20 mₑ. At the edge's own wavevector, the next band of its spin lies 1.29 eV higher. Among the states within 0.1 eV of the edge, that vertical distance falls to about 1.27 eV.", "The magnetic cell is twice as large as the crystal's primitive cell. That folds the bands, so the next band can be the same one, brought from another wavevector.", "The remaining notes are on the crystal's structure and ground state.", "The crystal's relaxation began in space group I4mm with 9 atoms in the primitive cell, and didn't keep that symmetry.", "The gap in r²SCAN+U+rVV10 may be too narrow, but a U on Mo or W can also open a gap in a crystal that is really a metal."]}, "run_times": {"this_property": ["r²SCAN+U+rVV10 single point with band energies, 6 runs (18 atoms, 72 k-points, spin-polarised): from 18 s (bands at 14 k-points) to 2.3 min (bands at 320 k-points) on 16 vCPUs (AMD EPYC), summing to 9.3 min.", "BoltzTraP2, band interpolation and Boltzmann transport (18 atoms, 20 bands, 503 irreducible k-points): 14 s on 4 vCPUs (Intel Xeon).", "Together these used 2.5 vCPU-hours."]}}